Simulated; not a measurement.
{"step": "Mo(CH2CHCH2)Cp(CO)2* → Mo(CH2CHCH2)Cp(CO)* + CO*", "covered_by": "CO*, 16 in the cell, or 9.1 a nm²", "abbreviations": {"Cp": "cyclopentadienyl, C5H5"}, "face": "Mo(110)", "about": "Part of a network of reactions for the thermal atomic layer deposition of Mo on itself. The slab was cut from the crystal at rev-vdW-DF2's lattice (a = 3.149 Å), and is 6.7 Å thick, with its lowest 50% of atoms held. In rev-vdW-DF2's tests of this slab with Cl, CO and an adatom, a finer k-mesh than the energies' moved an energy of adsorption by up to 0.03 eV (1.5%), a wider cell (where the site was the same) by 0.02 eV (0.8%), and more held layers by 0.02 eV (0.9%), where the percentages are of those energies' mean size. ", "method": "Plane-wave PAW DFT in our DFT code. rev-vdW-DF2 made the structures and vibrations, from starts that learned potentials proposed, and r²SCAN+rVV10, optB88-vdW and RPBE are single points on those structures. optB88-vdW is close kin to rev-vdW-DF2, so their agreement shows little. RPBE has no dispersion, so it binds large fragments too weakly, to the slab and to each other. A star marks what is adsorbed. Energies are electronic, with no zero-point energy unless they say so. PET-MAD ran with D3 dispersion. The slab is Mo100, with its lowest 50 atoms held, in a cell of 1.75 nm² by 25 Å, with a dipole correction. Its k-mesh is 2×2 shifted for structures and 3×3 for energies, which are extrapolated from a Gaussian smearing of 0.2 eV. Each energy had a search for lower electronic states. rev-vdW-DF2's also tested for a magnet, and the other methods have spin only where it found one. In a bond or a structure the slab's atoms are marked (s) and the layer's (l), and z is from the slab's highest atom under the layer alone. Atoms count as bonded within 1.22 times the sum of their covalent radii plus 0.1 Å, and hollows of different stacking aren't told apart. Wavenumbers are with the slab held still, so by the reduced mass the stretch of a bond to one of its atoms is too low, by up to about half where that atom is much the lighter. The layer is held still too, so the stretch of a heavy atom's bond to one of its light atoms can be several times too low. The layer's copies are spectators, and whatever the equation names is added to them. Every structure has that same count, which stay whole on the slab but are arranged anew, and its energy is taken against the layer alone, as its own search arranged it, which needn't be the lowest way. What is added can squeeze the spectators into the rest of a small cell, which can cost more than on a wide face at this coverage. Only a metal atom that is added, bare or in a complex, may bond to spectators, and not if one of its ligands is their like. Any other bond to one counts as another species, and so as another step. Whether such a layer would form, or last at a process's temperature, isn't tested here. Each reactant and product is at its lowest found, in a cell of its own with the whole layer. But Mo(CH2CHCH2)Cp(CO)2* was sought by landing the free molecule, so a lower form may lie behind a barrier. A path may pass through such a form, and the values still count from the given one.", "the_layer_alone_in_rev-vdW-DF2": {"copies_by_their_bonds": {"C to 1 Mo": 5, "C to 3 Mo": 4, "C to 2 Mo": 3, "C to 2 Mo; O to 1 Mo": 2, "C to 3 Mo; O to 1 Mo": 1, "C to 4 Mo; O to 2 Mo": 1}}, "search": "The learned potential PET-MAD began 18 scans and 40 guesses with the bonds half made, tried tops in 112 further arrangements of the spectators, and refined the lowest. DFT tried 2 of its lowest paths, and a lower one may exist. Moves between sites, of the spectators too, are taken to be faster than the step.", "known_errors": ["Against 15 barriers of small molecules on Ru, Rh, Ir and NiAl, derived from measurements (three are those of functionals that match molecular beams, one of them RPBE), the mean absolute error was 0.41 eV (46% of the mean size) in rev-vdW-DF2, 0.50 (55%) in r²SCAN+rVV10, 0.35 (39%) in optB88-vdW and 0.16 (18%) in RPBE. On average rev-vdW-DF2 put the 7 from the gas 0.56 eV (77%) too low, the 5 splittings on the surface 0.29 eV (31%) too low and the 3 recombinations 0.28 eV (22%) too high. In rev-vdW-DF2, 29 differences between them of over 0.2 eV (0.87 on average) were 58% off, and 86% had the right sign. So rev-vdW-DF2 missed our pass mark (0.2 eV and 25%, with differences under 50% off and 85% right in sign). RPBE met it. Trends between faces are barely tested. No measured case had a halogen, a precursor or a large ligand, or was on Mo or a silicide.", "In all 26 whole reactions that were checked against tabulated enthalpies (of metal halides, carbonyls and RuO₄), all four methods put the way from the gaseous precursor to the film too far uphill, by a mean 1.6 to 1.9 eV a molecule (47% to 57% of the mean size). Their spread doesn't show this error, and how it's shared among the steps is unknown.", "That check is of clean faces. Among spectators only two values were checked, water's binding among O on Ru and CO's barrier to burning among O on Rh (with 0.44 of a layer, against the measured 0.5), and the mean absolute error was 0.18 eV (20% of the mean size) in rev-vdW-DF2, 0.33 (37%) in r²SCAN+rVV10, 0.18 (21%) in optB88-vdW and 0.27 (30%) in RPBE. These are too few for a pass.", "A lower arrangement may exist. A fragment that is no step's reactant has seldom had such a start.", "Of 161 random states and tops on covered faces, a search twice as long from another seed found one lower by over 0.1 eV for 29 (18%), by 1.12 eV at most, and only a higher one for 25. It found one for 1 of the 2 that had none.", "In 14 random cases with no spin in the narrower cells, VASP's r²SCAN+rVV10 gave the saddles' heights over their two ends within 0.008 eV of this program's on average (1.0% of their mean size), and 0.04 eV at worst."], "outcome": "The top is a saddle that was converged on DFT's forces, with a negative curvature along its mode. DFT relaxations from its two sides gave the structures before and after it. Those could stop at 0.05 eV/Å, so either may be a shelf and no true minimum.", "top_above_the_reactants_eV": {"covered": {"rev-vdW-DF2": 1.53, "r²SCAN+rVV10": 1.43, "optB88-vdW": 1.7, "RPBE": 1.73, "range": "0.30 eV, 19% of their mean size (0.27 eV without RPBE)"}, "clean": {"rev-vdW-DF2": 0.38, "r²SCAN+rVV10": 0.42, "optB88-vdW": 0.35, "RPBE": 0.4}}, "top_above_the_free_molecule_eV": {"covered": {"rev-vdW-DF2": -1.45, "r²SCAN+rVV10": -1.97, "optB88-vdW": -1.07, "RPBE": 3.0, "range": "4.97 eV, 265% of their mean size (0.90 eV without RPBE)", "signs": "differ, but only by RPBE's"}, "clean": {"rev-vdW-DF2": -4.79, "r²SCAN+rVV10": -5.32, "optB88-vdW": -4.5, "RPBE": -1.93}}, "rise_of_the_top_from_the_clean_face_eV": {"rev-vdW-DF2": 3.34, "r²SCAN+rVV10": 3.36, "optB88-vdW": 3.44, "RPBE": 4.93, "range": "1.59 eV, 42% of their mean size (0.10 eV without RPBE)", "signs": "agree"}, "rates": {"about": "By transition-state theory, at kT/h over the highest in free energy of the top and the two sides, with no tunnelling, diffusion or count of equivalent paths. Where two fragments meet, a constant is per site, and is to be multiplied by both coverages. The adsorbate's atoms vibrate harmonically on a rigid slab, with imaginary modes and those under 50 cm⁻¹ raised to that, which understates the entropy of what is loosely bound. They leave out the layer's own vibrations and the entropy of its arrangements. The products apart have no energy here, so no rise to them is counted.", "°C": [200, 300, 400], "forward": {"rev-vdW-DF2_zero_point_change_to_the_top_eV": -0.03, "rev-vdW-DF2_prefactor_over_the_top_at_300_°C_per_s": "2.5e+13", "log10_rate_constant_per_s": {"rev-vdW-DF2": [-2.7, 0.2, 2.2], "r²SCAN+rVV10": [-1.6, 1.1, 3.0], "optB88-vdW": [-4.4, -1.3, 1.0], "RPBE": [-4.8, -1.5, 0.8], "range": [3.2, 2.6, 2.2], "range_without_RPBE": [2.8, 2.4, 2.0]}}, "from_the_gas": {"about": "Of an ideal gas that is trapped at every collision, and then either leaves or takes this step, on 15 sites a nm². It assumes a free way to where the path begins, which may be a ready hole in the layer, so the real chance may be orders of magnitude lower.", "collisions_per_site_and_s_at_10_Pa": [5000.0, 4600.0, 4200.0], "log10_chance_per_collision_if_the_way_in_is_free": {"rev-vdW-DF2": [0.0, 0.0, 0.0], "r²SCAN+rVV10": [0.0, 0.0, 0.0], "optB88-vdW": [0.0, 0.0, -0.3], "RPBE": [-39.8, -34.3, -30.4], "range": [39.8, 34.3, 30.4], "range_without_RPBE": [0.0, 0.0, 0.3]}}}, "in_rev-vdW-DF2": {"apart": {"Mo(CH2CHCH2)Cp(CO)2*": "Mo to 3 Mo; C to 2 Mo (×2); H to 1 Mo; C to 1 Mo; C to 3 Mo (×2); O to 2 Mo (×2)"}, "along_the_path": {"before": {"eV_against_the_top_on_the_structures_mesh": -1.35, "parting_Mo1–C22_Å": 2.02, "bonded": "Mo to 4 Mo; C to 3 Mo (×4); H to 1 Mo (×2); C to 1 Mo; O to 2 Mo; O to 1 Mo"}, "top": {"eV_against_the_top_on_the_structures_mesh": 0.0, "parting_Mo1–C22_Å": 2.89, "bonded": "Mo to 4 Mo; C to 2 Mo; H to 1 Mo (×2); C to 1 Mo; C to 3 Mo (×3); O to 2 Mo; O to 1 Mo"}, "after": {"eV_against_the_top_on_the_structures_mesh": -0.57, "parting_Mo1–C22_Å": 3.54, "bonded": "Mo to 3 Mo; C to 2 Mo (×2); H to 1 Mo (×2); C to 1 Mo; C to 3 Mo (×2); O to 2 Mo"}}, "at_the_top": {"bonds_to_the_slab_Å": {"Mo1–Mo(s)": [2.66, 2.93, 3.11, 3.45], "C2–Mo(s)": [2.35, 2.35], "H3–Mo(s)": [2.17], "C5–Mo(s)": [2.15], "C7–Mo(s)": [2.31, 2.39, 2.46], "H8–Mo(s)": [2.1], "C20–Mo(s)": [2.09, 2.36, 2.48], "O21–Mo(s)": [2.17, 2.34], "C22–Mo(s)": [2.0, 2.32, 2.64], "O23–Mo(s)": [2.41]}, "own_bonds_Å": {"Mo1–C5": 2.41, "C2–C5": 1.46, "C5–C7": 1.5, "Mo1–C10": 2.44, "Mo1–C12": 2.37, "C10–C12": 1.43, "Mo1–C14": 2.36, "C12–C14": 1.43, "Mo1–C16": 2.38, "C14–C16": 1.42, "Mo1–C18": 2.4, "C10–C18": 1.42, "C16–C18": 1.43, "Mo1–C20": 1.99, "C20–O21": 1.32, "C22–O23": 1.22}, "bader_charge_e": -1.8, "bader_charges_e": {"Mo1": 1.09, "C2": -0.36, "C5": -0.35, "C7": -0.43, "C10": -0.1, "C12": -0.15, "C14": -0.11, "C16": -0.09, "C18": -0.1, "C20": -0.07, "O21": -1.08, "C22": 0.26, "O23": -1.12}, "work_function_eV": {"the_layer_alone": 6.41, "with_it": 5.54}, "wavenumbers_cm-1": "119i 61 96 115 136 154 166 182 202 273 278 280 297 307 312 322 340 345 357 409 420 429 443 465 492 560 565 578 583 600 699 816 818 827 859 876 925 942 955 990 1002 1008 1011 1046 1061 1063 1112 1118 1137 1181 1233 1249 1319 1348 1357 1360 1412 1425 1548 2676 2762 2876 3025 3066 3115 3132 3157 3166 3178", "to_the_nearest_spectators_Å": ["H9–O(l) 2.26", "H3–C(l) 2.29", "H8–C(l) 2.39"], "structure_Å": "Mo1 0.00 0.00 2.23; C2 0.09 -3.02 1.79; H3 -0.17 -4.10 1.92; H4 0.99 -2.79 2.36; C5 -1.06 -2.15 2.06; H6 -1.16 -1.69 3.06; C7 -2.36 -2.67 1.54; H8 -2.45 -3.76 1.80; H9 -3.19 -2.21 2.09; C10 -0.64 -0.31 4.56; H11 -1.38 -1.04 4.88; C12 0.76 -0.54 4.41; H13 1.30 -1.46 4.62; C14 1.36 0.71 4.02; H15 2.42 0.89 3.87; C16 0.32 1.66 3.89; H17 0.44 2.71 3.62; C18 -0.92 1.03 4.19; H19 -1.90 1.50 4.16; C20 -0.69 1.65 1.35; O21 -0.98 2.92 1.58; C22 2.73 -0.54 1.45; O23 3.50 0.08 2.17; Mo(s) -0.71 -1.75 -0.02; Mo(s) -1.67 0.79 -0.28; Mo(s) 2.00 -1.65 -0.05; Mo(s) 1.08 0.91 -0.03; Mo(s) 0.29 -4.27 -0.20; Mo(s) -2.50 -4.25 -0.24; Mo(s) -3.47 -1.74 -0.27; Mo(s) 0.18 3.39 -0.19; Mo(s) -2.48 3.43 -0.14; Mo(s) 3.82 0.81 -0.10; O(l) -5.25 -2.95 2.63; C(l) 0.22 -6.34 1.70; C(l) -2.51 -6.14 1.56"}}, "notes": ["In RPBE the reactant lies above the free molecule at this structure, so barriers and rates from that state mean little there."], "doubts": ["The barrier to getting through the layer from the gas has no estimate here, and may be what limits this step.", "Some of these results are doubtful; see the notes after them."], "notes_on_the_results": {"doubts": ["On PET-MAD 19 of 112 starts of Mo(CH2CHCH2)Cp(CO)2* on the clean face broke up, so it may split as it lands. Its state is only the lowest that stayed whole."]}, "run_times": ["a search for a fragment's layers with the learned potential PET-MAD (166 atoms): 9,360 s on 16 vCPUs (AMD EPYC).", "anneals by molecular dynamics, and relaxations with a learned potential, and not DFT (132 atoms): 78 s on one shared H100.", "relaxations with a learned potential, and not DFT (132 atoms): 2 s on one shared H100.", "rev-vdW-DF2 relaxation of a slab in our DFT code, 4 runs (132 atoms): 332 to 587 s each on 16 vCPUs (AMD EPYC, Intel Xeon).", "rev-vdW-DF2 single point on a slab in our DFT code, with a search for lower electronic states, 3 runs (132 atoms): 94 to 720 s each on 16 vCPUs (AMD EPYC).", "a search for a fragment's poses with the learned potential PET-MAD (123 atoms): 1,533 s on 16 vCPUs (AMD EPYC).", "a search for a step's saddles with the learned potential PET-MAD, 2 runs (123 to 155 atoms): 1,492 to 4,166 s each on 16 vCPUs (AMD EPYC, Intel Xeon).", "a search for a fragment's poses among spectators with the learned potential PET-MAD (155 atoms): 2,182 s on 16 vCPUs (Intel Xeon).", "rev-vdW-DF2 search for a saddle and its ends in our DFT code, with the learned potential PET-MAD choosing the steps (155 atoms): 20,731 s on 16 vCPUs (Intel Xeon).", "r²SCAN+rVV10 single point on a slab in our DFT code, with a search for lower electronic states, 2 runs (132 to 155 atoms): 317 to 402 s each on 16 vCPUs (AMD EPYC).", "optB88-vdW single point on a slab in our DFT code, with a search for lower electronic states, 2 runs (132 to 155 atoms): 175 to 201 s each on 16 vCPUs (Intel Xeon).", "RPBE single point on a slab in our DFT code, with a search for lower electronic states, 2 runs (132 to 155 atoms): 113 to 233 s each on 16 vCPUs (AMD EPYC, Intel Xeon).", "a run of our DFT code that needed more memory (155 atoms): 391 s on 16 vCPUs (AMD EPYC).", "rev-vdW-DF2 single point on a slab in our DFT code, with a search for lower electronic states (155 atoms): 557 s on 32 vCPUs (AMD EPYC).", "rev-vdW-DF2 force constants of an adsorbate by finite differences in our DFT code, 4 runs (155 atoms): 1,444 to 4,260 s each on 16 vCPUs (AMD EPYC, Intel Xeon)."]}